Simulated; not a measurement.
{"formula": "Sc4HfAl5", "space_group": "P4/mmm", "property": "relaxed structure and formation energy", "method": {"name": "r²SCAN", "program": "dft", "known_error": "On alloys and other crystals with few anions or none in our tests, it missed measured formation enthalpies by 0.05 eV per atom and volumes by 1.5% on average. Its competing phases and elements may have used any of our builds. Put on one zero, their energies agreed within 0.13 meV per atom in nine of ten, but about one magnetic run in fifty ended in another state."}, "notes": ["A learned potential took the relaxation's first steps, and DFT finished it. No distortion of lower symmetry was looked for, except any that an order of spins or orbitals brings, so the crystal may be unstable against one.", "The values with spin–orbit coupling rest on a further run, with no atom moved and the spins started along c. All the others leave it out.", "The hull is built from a list of measured and predicted phases of these elements, in the same method. Most of those were relaxed by a learned potential and then loosely by DFT, which in a few left the potential's cell as it was.", "In our tests the cohesive energies of 22 transition metals missed by 0.4 eV per atom on average, and a compound carries its elements' errors in proportion.", "The states at the Fermi level are averaged over about 0.1 eV.", "A label such as Sc1 counts that element's sites, in the structure's order.", "The formation energy is relative to hcp Sc (ferromagnetic in r²SCAN, unlike the real metal; the moments lower that metal by about 40 meV per Sc atom), hcp Hf and fcc Al.", "Our list of phases has no other structure of this formula, so none was compared."], "caution": "Some of these results are doubtful; see the notes after them.", "structure": {"cell": {"a": 3.037, "c": 20.793}, "sites": [["Sc", "2g", 0, 0, 0.1991], ["Sc", "2g", 0, 0, 0.3996], ["Hf", "1a", 0, 0, 0], ["Al", "1d", 0.5, 0.5, 0.5], ["Al", "2h", 0.5, 0.5, 0.0979], ["Al", "2h", 0.5, 0.5, 0.2994]], "relaxed_in": "r²SCAN", "before_relaxation": {"source": "a calculated one from the Alexandria database", "space_group": "P4/mmm", "cell": {"a": 3.034, "c": 20.975}, "sites": [["Sc", "2g", 0, 0, 0.1984], ["Sc", "2g", 0, 0, 0.3996], ["Hf", "1a", 0, 0, 0], ["Al", "1d", 0.5, 0.5, 0.5], ["Al", "2h", 0.5, 0.5, 0.098], ["Al", "2h", 0.5, 0.5, 0.2991]]}}, "values": {"formation_energy_eV_per_atom": -0.456, "energy_above_hull_meV_per_atom": 22, "cohesive_energy_eV_per_atom": 4.5, "band_gap_eV": 0.0, "states_at_fermi_level_per_eV_per_atom": 0.59, "unenhanced_sommerfeld_coefficient_mJ_per_K2_per_mol_of_atoms": 1.39, "density_g_per_cm3": 4.27, "volume_Å3_per_atom": 19.18, "magnetic_order": "antiferromagnetic", "kind_of_order_is_decided_in_this_method": false, "net_moment_μB_per_formula_unit": 0.0, "formation_energy_with_spin_orbit_eV_per_atom": -0.456, "band_gap_with_spin_orbit_eV": 0.0, "states_at_fermi_level_with_spin_orbit_per_eV_per_atom": 0.59, "dimensions_of_bonding": 3, "is_polar": false, "nearest_neighbours_Å": {"Hf–Al": 2.96, "Sc–Al": 2.99}, "neighbours": {"Sc1": "8 Al (4 at 2.99 and 4 at 3.01 Å) and 4 Sc at 3.04 Å [cuboctahedron]", "Sc2": "8 Al at 2.99 Å and 4 Sc at 3.04 Å [cuboctahedron]", "Hf": "8 Al at 2.96 Å and 4 Hf at 3.04 Å [cuboctahedron]", "Al1": "8 Sc at 2.99 Å and 4 Al at 3.04 Å [cuboctahedron]", "Al2": "4 Hf at 2.96 Å, 4 Sc at 3.01 Å and 4 Al at 3.04 Å [cuboctahedron]", "Al3": "8 Sc at 2.99 Å and 4 Al at 3.04 Å [cuboctahedron]"}, "lowest_mixture_of_other_formulas": [{"formula": "ScAl", "space_group": "Pbam", "share_of_atoms": 0.8, "formation_energy_eV_per_atom": -0.479, "structure_is_from": "OQMD"}, {"formula": "Hf6Al7", "space_group": "R-3m", "share_of_atoms": 0.13, "formation_energy_eV_per_atom": -0.489, "structure_is_from": "Alexandria"}, {"formula": "Hf4Al3", "space_group": "P6/mmm", "share_of_atoms": 0.07, "formation_energy_eV_per_atom": -0.446, "structure_is_from": "the Materials Project"}], "energy_above_that_mixture_meV_per_atom": 22}, "notes_on_the_results": {"notes": ["The relaxed crystal is itself among the listed phases, one from Alexandria.", "The magnetic order is undecided, since the lowest states are too close to rank with confidence. DFT often gives a metal weak moments that the real one lacks, so this one's may not be real."]}, "run_times": {"relaxation_and_ground_state": ["The learned potential PET-MAD, first guess at the structure, which DFT may not use (10 atoms): 12 s on 4 vCPUs (AMD EPYC).", "r²SCAN single point, 11 runs (10 atoms): from 10 s (242 k-points, light settings) to 26 s (324 k-points, spin-polarised, light settings) on 4 vCPUs (AMD EPYC), summing to 2.8 min.", "r²SCAN single point, 23 runs (spin-polarised): from 11 s (20 atoms, 121 k-points, light settings) to 51 s (20 atoms, 128 k-points, light settings) on 16 vCPUs (AMD EPYC), summing to 7.4 min.", "r²SCAN relaxation, 5 runs (10 atoms, spin-polarised): from 14 s (196 k-points, 3 steps) to 32 s (512 k-points, 5 steps) on 16 vCPUs (AMD EPYC), summing to 1.8 min.", "r²SCAN single point with band energies (10 atoms, 512 k-points, bands at 147 k-points, spin-polarised): 26 s on 16 vCPUs (AMD EPYC).", "r²SCAN single point with density of states (10 atoms, 98 k-points, 784-point k-mesh for the density of states, spin-polarised): 15 s on 16 vCPUs (AMD EPYC).", "r²SCAN+SOC single point with density of states (10 atoms, 98 k-points, 784-point k-mesh for the density of states): 27 s on 16 vCPUs (AMD EPYC).", "Together these used 3.0 vCPU-hours."]}}